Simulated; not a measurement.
{"material": "amorphous Sn₈₀Zn₂₀ oxide", "family": "amorphous oxide semiconductors", "design": {"base": "Sn", "second": "Zn", "second_percent": 20, "third": null, "third_percent": 0, "fourth": null, "fourth_percent": 0}, "nominal_atomic_percent": {"O": 64.29, "Sn": 28.57, "Zn": 7.14}, "method": "One cell of this glass, which learned potentials quenched from the melt and DFT then relaxed. One cell's values scatter about the glass's. Springs kept the hot anions from pairing. So fast a quench leaves more disorder than a real glass has, and the composition may really crystallise or unmix. VASP then calculated the cells in r²SCAN+rVV10 at one k-point, without spin. A cell counts as relaxed if no force is over 0.15 eV/Å. A learned potential proposes how the ions follow a strain or a field, and directions in which it slides are pinned. That can leave one cell's modulus a fifth too high. The moduli are Voigt's averages, an upper bound. Neighbours are counted within 1.32 times the cation's usual distance to its three nearest anions, and their means are over the cations. The mean bond length averages each kind of bond's median. The formation energy is from the elements' crystals and molecules, whose runs had their own cutoff and k-meshes, with no correction. The electrons' responses are plain r²SCAN's. ε∞ is from our DFT code, by perturbation theory on a 3×3×3 mesh, with the cells as VASP had relaxed them. The ions' part of κ is VASP's, with Born charges from a finite field at one k-point. The spectrum is VASP's, of independent electrons on a 3×3×3 mesh, with the empty bands raised by HSE06's shift. Tauc's line is fitted where α is 30,000 to 200,000 per cm, and no gap is given where it ends well below the cells' lowest transitions. The index is at 633 nm, from our DFT code's ε∞, with that spectrum's dispersion.", "check_against_measurements": {"summary": "Against measurements on dense films and bulk glasses of oxides and oxynitrides, this method's mean error, and its root-mean-square error in a change, were: density 1% low and 5% (45 cases); Young's modulus 18% low and 21% (29 cases); index 1% high and 3% (34 cases); dielectric constant κ 3% low and 37% (76 cases); Tauc gap 13% low and 23% (31 cases, and 1 with no value). Over amorphous materials of all sorts, they were 1% high and 2% for 50 bond lengths, and 1% high and 13% for 53 coordination numbers. No formation energy or thermal conductivity was compared. Those cases had ε∞ from VASP's finite field at one k-point, so the index and κ with our DFT code's ε∞ haven't been compared with measurements.", "properties": {"density": {"bar": "met", "least_change_taken_as_resolved": "12%"}, "Young's modulus": {"bar": "missed, with an error in a change of 21% (23% among films), against a bar of 11% and 64% for predicting no change", "least_change_taken_as_resolved": "26%"}, "refractive index": {"bar": "missed, with an error in a change of 4.1% among films, against a bar of 3.5% and 19% for predicting no change", "least_change_taken_as_resolved": "7%"}, "dielectric constant κ": {"bar": "missed, with an error in a change of 37% (45% among films), against a bar of 15% and 90% for predicting no change", "least_change_taken_as_resolved": "57%"}, "mean bond length": {"bar": "missed, with an error in a change of 2.7% among films, against a bar of 2% and 22% for predicting no change", "least_change_taken_as_resolved": "4%"}, "mean coordination number": {"bar": "missed, with an error in a change of 13% (15% among films), against a bar of 10% and 69% for predicting no change", "least_change_taken_as_resolved": "17%"}}}, "atoms_in_the_cell": {"O": 63, "Sn": 28, "Zn": 7}, "density_g_per_cm3": 6.618, "youngs_modulus_gpa": 102.668, "mean_coordination": 5.743, "mean_bond_length_angstrom": 2.065, "formation_energy_ev_per_atom": -1.709, "static_dielectric_constant": 17.857, "refractive_index": 2.18, "bulk_modulus_gpa": 118.259, "shear_modulus_gpa": 37.876, "electronic_dielectric_constant": 4.454, "hse06_gap_between_levels_at_gamma_ev": 2.008, "failures": [], "structure_from_the_learned_potential": {"cubic_cell_side_angstrom": 10.643, "positions_angstrom": {"O": [[7.528, 1.105, 6.28], [7.401, 8.899, 7.283], [10.15, 7.849, 4.618], [7.744, 9.124, 1.952], [1.443, 7.354, 8.054], [2.119, 2.378, 8.935], [10.39, 6.23, 10.641], [6.603, 6.563, 1.021], [2.227, 8.193, 5.087], [4.734, 3.724, 8.868], [3.721, 5.993, 4.824], [6.028, 5.954, 7.055], [6.248, 10.532, 3.974], [9.034, 6.731, 7.101], [10.391, 4.679, 8.411], [7.497, 2.582, 8.833], [5.101, 9.352, 1.053], [6.119, 8.371, 9.55], [8.957, 6.459, 2.281], [9.14, 4.729, 4.529], [9.14, 3.74, 0.385], [7.753, 4.017, 6.408], [4.362, 6.182, 9.621], [5.16, 2.891, 6.527], [0.582, 4.616, 2.389], [1.929, 10.559, 10.602], [9.194, 10.237, 4.235], [4.622, 8.202, 6.443], [1.254, 0.148, 4.738], [4.832, 0.151, 7.142], [1.028, 2.253, 0.76], [2.823, 9.089, 2.766], [4.729, 1.145, 9.922], [3.806, 3.344, 0.731], [1.926, 10.239, 7.394], [0.491, 2.309, 3.805], [7.446, 0.139, 9.546], [9.749, 10.371, 6.766], [10.602, 9.009, 9.847], [3.353, 3.452, 3.262], [6.466, 3.698, 1.037], [1.188, 7.169, 2.751], [3.813, 9.003, 9.176], [7.367, 7.754, 4.774], [2.722, 5.029, 7.452], [8.471, 7.491, 9.785], [9.075, 1.156, 1.337], [6.458, 1.209, 1.618], [5.172, 7.971, 3.46], [9.928, 1.516, 9.428], [1.748, 4.625, 10.38], [3.662, 1.088, 2.188], [3.887, 0.365, 4.725], [8.5, 2.16, 3.815], [3.752, 6.231, 1.609], [5.859, 2.611, 4.052], [2.229, 7.639, 10.58], [0.668, 5.432, 5.475], [2.322, 2.365, 6.044], [0.07, 9.473, 1.937], [9.912, 2.479, 6.679], [7.21, 5.296, 9.254], [6.412, 5.514, 3.895]], "Sn": [[3.338, 3.122, 7.506], [5.438, 10.228, 8.98], [7.654, 2.16, 0.176], [8.664, 1.074, 7.927], [7.404, 3.817, 4.418], [2.424, 1.92, 4.147], [1.826, 9.251, 9.071], [7.147, 7.319, 2.795], [5.524, 6.841, 5.329], [9.767, 4.621, 6.532], [2.418, 5.979, 9.174], [7.184, 7.151, 8.239], [3.295, 9.616, 6.188], [5.706, 1.138, 5.589], [10.465, 5.91, 3.663], [8.793, 8.719, 5.869], [4.449, 7.74, 0.169], [3.246, 7.147, 3.278], [10.069, 1.21, 5.147], [7.909, 0.339, 2.837], [0.342, 3.276, 9.73], [5.023, 2.695, 2.211], [8.399, 5.709, 0.319], [0.87, 9.116, 3.758], [2.948, 1.61, 0.035], [0.432, 7.845, 0.868], [4.606, 10.029, 2.832], [6.386, 3.989, 7.842]], "Zn": [[10.176, 7.056, 8.719], [2.202, 6.397, 6.134], [10.309, 2.904, 2.144], [5.142, 4.661, 10.564], [2.378, 4.48, 1.677], [0.026, 0.34, 0.383], [7.687, 9.077, 0.016]]}}, "structure_relaxed_by_dft": {"cubic_cell_side_angstrom": 10.632, "positions_angstrom": {"O": [[7.522, 1.088, 6.275], [7.413, 8.899, 7.276], [10.154, 7.84, 4.615], [7.738, 9.119, 1.936], [1.433, 7.348, 8.053], [2.105, 2.381, 8.911], [10.381, 6.208, 10.629], [6.595, 6.545, 1.017], [2.241, 8.187, 5.104], [4.718, 3.727, 8.866], [3.723, 5.984, 4.816], [6.022, 5.949, 7.037], [6.25, 10.516, 3.977], [9.005, 6.699, 7.066], [10.351, 4.678, 8.398], [7.48, 2.584, 8.818], [5.075, 9.369, 1.039], [6.123, 8.368, 9.552], [8.963, 6.477, 2.263], [9.105, 4.745, 4.508], [9.117, 3.735, 0.375], [7.725, 3.993, 6.386], [4.368, 6.192, 9.594], [5.15, 2.885, 6.518], [0.557, 4.594, 2.392], [1.946, 10.556, 10.599], [9.174, 10.232, 4.241], [4.678, 8.228, 6.41], [1.264, 0.138, 4.735], [4.829, 0.167, 7.165], [1.028, 2.264, 0.77], [2.827, 9.067, 2.761], [4.737, 1.157, 9.943], [3.808, 3.348, 0.729], [1.91, 10.224, 7.399], [0.491, 2.294, 3.793], [7.449, 0.152, 9.55], [9.751, 10.363, 6.77], [10.574, 9.036, 9.874], [3.358, 3.476, 3.277], [6.474, 3.706, 1.066], [1.206, 7.138, 2.747], [3.806, 8.988, 9.147], [7.369, 7.75, 4.76], [2.712, 5.03, 7.439], [8.477, 7.475, 9.757], [9.056, 1.148, 1.329], [6.436, 1.212, 1.623], [5.175, 7.964, 3.437], [9.921, 1.521, 9.417], [1.739, 4.62, 10.367], [3.637, 1.095, 2.23], [3.891, 0.347, 4.739], [8.492, 2.171, 3.785], [3.772, 6.214, 1.588], [5.842, 2.596, 4.055], [2.219, 7.634, 10.584], [0.661, 5.411, 5.469], [2.325, 2.353, 6.02], [0.072, 9.458, 1.959], [9.896, 2.488, 6.666], [7.19, 5.291, 9.248], [6.405, 5.507, 3.87]], "Sn": [[3.33, 3.126, 7.486], [5.43, 10.223, 9.001], [7.628, 2.15, 0.171], [8.657, 1.075, 7.918], [7.385, 3.809, 4.395], [2.43, 1.911, 4.119], [1.811, 9.239, 9.082], [7.151, 7.319, 2.782], [5.53, 6.83, 5.308], [9.73, 4.618, 6.511], [2.426, 5.972, 9.17], [7.17, 7.152, 8.225], [3.302, 9.604, 6.212], [5.697, 1.13, 5.594], [10.455, 5.903, 3.659], [8.793, 8.714, 5.855], [4.449, 7.741, 0.167], [3.261, 7.121, 3.258], [10.082, 1.199, 5.15], [7.899, 0.341, 2.835], [0.326, 3.279, 9.725], [5.01, 2.704, 2.215], [8.386, 5.7, 0.312], [0.899, 9.092, 3.76], [2.937, 1.629, 0.024], [0.409, 7.828, 0.875], [4.606, 10.018, 2.84], [6.367, 3.991, 7.834]], "Zn": [[10.168, 6.964, 8.685], [2.186, 6.398, 6.122], [10.247, 2.885, 2.153], [5.156, 4.683, 10.567], [2.347, 4.445, 1.679], [0.028, 0.331, 0.395], [7.738, 9.081, 10.628]]}}, "run_times": ["melt and quench on the learned potential PET-MAD-S 1.6, 6 runs (98 to 101 atoms): 2,398 to 4,044 s each on 16 vCPUs (AMD EPYC, Intel Xeon).", "r²SCAN response to a field in our DFT code, 4 runs (98 to 101 atoms): 26 to 33 s each on one H100."]}